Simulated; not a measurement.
{"series": "Core levels after a step on several surfaces: AlCl₃ monomer dissociates at its bond to Cl", "what_changes": "the surface", "about": "These values are gathered from the members' own records, and the series may have further members that aren't given here. A pair of members is compared in the methods that have both. The methods disagree on it if two put it in opposite orders, each by more than any stated margin, and it's otherwise too close to tell if one is within that margin. Signs are counted likewise. A percentage is null where the mean size is within the margin. Agreement between methods doesn't show that they're right.", "quantities": [{"quantity": "Al 2p3/2 binding energy from the Fermi level, in eV", "methods_and_checks": ["Plane-wave PAW DFT in VASP 6.6.1, as the difference of total energies with and without a core hole, corrected on a surface for the hole's periodic images. Each functional takes the same structure, which r²SCAN+rVV10 in our DFT code relaxed, mostly from a learned potential's proposal. Each element's binding energies are tied to one measured line, so the functionals' agreement on their size shows little, and it's their changes between members that test them. The runs have a frozen core, and on our test molecules r²SCAN's 2p shifts of Al, Si, P and S were on average 6 to 7% larger than all-electron PySCF's, by up to 0.6 eV, and some metals' were off by as large a share or more. A small shift whose initial- and final-state parts nearly cancel can be off by a larger one. A member with unlike atoms of an element gives the sort that its note names. Unless the quantity names an element, that atom can be of another element from one member to the next, as the one that binds comes first. Outside metals each face has its own zero, its vacuum level, so a change of binding energy between faces includes that of their potentials, and spectra wouldn't show it as it stands. Members can differ in their site and coverage, and their own records have the known errors."], "members": [{"member": "bare Al(111)", "note": "2p3/2 of Al in AlCl2, bonded to 2 Cl, and to 2 Al of the surface; its sort is unchecked against measurements", "r²SCAN": 73.42, "RPBE": 73.4, "PBEsol": 73.41}, {"member": "bare Co(0001)", "note": "2p3/2 of Al in AlCl2, bonded to 2 Cl, and to 3 Co of the surface; its own record has a doubt; its sort is unchecked against measurements", "r²SCAN": 73.52, "RPBE": 73.44, "PBEsol": 73.41}, {"member": "bare Cu(111)", "note": "2p3/2 of Al in AlCl2, bonded to 2 Cl, and to 3 Cu of the surface; its sort is unchecked against measurements", "r²SCAN": 73.56, "RPBE": 73.55, "PBEsol": 73.52}, {"member": "bare Ir(111)", "note": "2p3/2 of Al in AlCl2, bonded to 2 Cl, and to 3 Ir of the surface; its sort is unchecked against measurements", "r²SCAN": 73.07, "RPBE": 73.06, "PBEsol": 73.02}, {"member": "bare Pt(111)", "note": "2p3/2 of Al in AlCl2, bonded to 2 Cl, and to 2 Pt of the surface; its own record has a doubt; its sort is unchecked against measurements", "r²SCAN": 73.15, "RPBE": 73.14, "PBEsol": 73.08}, {"member": "bare Rh(111)", "note": "2p3/2 of Al in AlCl2, bonded to 2 Cl, and to 3 Rh of the surface; its sort is unchecked against measurements", "r²SCAN": 73.02, "RPBE": 73.02, "PBEsol": 72.98}, {"member": "bare Ta(110)", "note": "2p3/2 of Al in AlCl2, bonded to 2 Cl, and to 3 Ta of the surface; its own record has a doubt; its sort is unchecked against measurements", "r²SCAN": 73.36, "RPBE": 73.36, "PBEsol": 73.37}, {"member": "bare TiN(100)", "note": "2p3/2 of Al in AlCl2, bonded to 2 Cl, and to N and Ti of the surface; its sort is unchecked against measurements", "r²SCAN": 73.55, "RPBE": 73.46, "PBEsol": 73.44}, {"member": "bare W(110)", "note": "2p3/2 of Al in AlCl2, bonded to 2 Cl, and to 4 W of the surface; its sort is unchecked against measurements", "r²SCAN": 72.98, "RPBE": 73.0, "PBEsol": 73.0}], "agreement": {"margin": 0.1, "all methods": {"on_each_member's_sign": {"agree": 9, "disagree": 0}, "on_each_pair's_order": {"agree": 22, "disagree": 0, "too_close_to_tell": 14}}, "RPBE against r²SCAN": {"on_each_member's_sign": {"agree": 9, "disagree": 0}, "on_each_pair's_order": {"agree": 24, "disagree": 0, "too_close_to_tell": 12}, "mean_difference": -0.0222, "mean_absolute_difference_as_percent_of_the_mean_size": 0.0, "mean_absolute_difference_in_changes_between_members_as_percent_of_their_mean_size": 14.2}, "PBEsol against r²SCAN": {"on_each_member's_sign": {"agree": 9, "disagree": 0}, "on_each_pair's_order": {"agree": 22, "disagree": 0, "too_close_to_tell": 14}, "mean_difference": -0.0444, "mean_absolute_difference_as_percent_of_the_mean_size": 0.1, "mean_absolute_difference_in_changes_between_members_as_percent_of_their_mean_size": 19.9}}}, {"quantity": "Cl 2p3/2 binding energy from the Fermi level, in eV", "methods_and_checks": ["Plane-wave PAW DFT in VASP 6.6.1, as the difference of total energies with and without a core hole, corrected on a surface for the hole's periodic images. Each functional takes the same structure, which r²SCAN+rVV10 in our DFT code relaxed, mostly from a learned potential's proposal. Each element's binding energies are tied to one measured line, so the functionals' agreement on their size shows little, and it's their changes between members that test them. The runs have a frozen core, and on our test molecules r²SCAN's 2p shifts of Al, Si, P and S were on average 6 to 7% larger than all-electron PySCF's, by up to 0.6 eV, and some metals' were off by as large a share or more. A small shift whose initial- and final-state parts nearly cancel can be off by a larger one. A member with unlike atoms of an element gives the sort that its note names. Unless the quantity names an element, that atom can be of another element from one member to the next, as the one that binds comes first. Outside metals each face has its own zero, its vacuum level, so a change of binding energy between faces includes that of their potentials, and spectra wouldn't show it as it stands. Members can differ in their site and coverage, and their own records have the known errors."], "members": [{"member": "bare Al(111)", "note": "2p3/2 of Cl, bonded to Al of the surface; its sort is unchecked against measurements", "r²SCAN": 198.05, "RPBE": 198.09, "PBEsol": 198.14}, {"member": "bare Co(0001)", "note": "2p3/2 of Cl, bonded to 3 Co of the surface; its own record has a doubt; its sort is unchecked against measurements", "r²SCAN": 198.64, "RPBE": 198.69, "PBEsol": 198.71}, {"member": "bare Cu(111)", "note": "2p3/2 of Cl, bonded to 3 Cu of the surface; its sort is unchecked against measurements", "r²SCAN": 198.3, "RPBE": 198.37, "PBEsol": 198.38}, {"member": "bare Ir(111)", "note": "2p3/2 of Cl, bonded to 3 Ir of the surface; its sort is unchecked against measurements", "r²SCAN": 198.74, "RPBE": 198.83, "PBEsol": 198.89}, {"member": "bare Pt(111)", "note": "2p3/2 of Cl, bonded to 3 Pt of the surface; its own record has a doubt; its sort is unchecked against measurements", "r²SCAN": 198.44, "RPBE": 198.54, "PBEsol": 198.6}, {"member": "bare Rh(111)", "note": "2p3/2 of Cl, bonded to 3 Rh of the surface; its sort is unchecked against measurements", "r²SCAN": 198.56, "RPBE": 198.65, "PBEsol": 198.7}, {"member": "bare Ta(110)", "note": "2p3/2 of Cl, bonded to 3 Ta of the surface; its own record has a doubt; its sort is unchecked against measurements", "r²SCAN": 199.73, "RPBE": 199.75, "PBEsol": 199.76}, {"member": "bare TiN(100)", "note": "2p3/2 of Cl, bonded to Ti of the surface; its sort is unchecked against measurements", "r²SCAN": 197.98, "RPBE": 197.96, "PBEsol": 197.94}, {"member": "bare W(110)", "note": "2p3/2 of Cl, bonded to 3 W of the surface; its sort is unchecked against measurements", "r²SCAN": 199.58, "RPBE": 199.63, "PBEsol": 199.66}], "agreement": {"margin": 0.1, "all methods": {"on_each_member's_sign": {"agree": 9, "disagree": 0}, "on_each_pair's_order": {"agree": 31, "disagree": 0, "too_close_to_tell": 5}}, "RPBE against r²SCAN": {"on_each_member's_sign": {"agree": 9, "disagree": 0}, "on_each_pair's_order": {"agree": 33, "disagree": 0, "too_close_to_tell": 3}, "mean_difference": 0.0544, "mean_absolute_difference_as_percent_of_the_mean_size": 0.0, "mean_absolute_difference_in_changes_between_members_as_percent_of_their_mean_size": 6.4}, "PBEsol against r²SCAN": {"on_each_member's_sign": {"agree": 9, "disagree": 0}, "on_each_pair's_order": {"agree": 31, "disagree": 0, "too_close_to_tell": 5}, "mean_difference": 0.0844, "mean_absolute_difference_as_percent_of_the_mean_size": 0.0, "mean_absolute_difference_in_changes_between_members_as_percent_of_their_mean_size": 10.3}}}, {"quantity": "shift from the substrate's own line, of a surface atom that the species has changed, in eV", "methods_and_checks": ["Plane-wave PAW DFT in VASP 6.6.1, as the difference of total energies with and without a core hole, corrected on a surface for the hole's periodic images. Each functional takes the same structure, which r²SCAN+rVV10 in our DFT code relaxed, mostly from a learned potential's proposal. Each element's binding energies are tied to one measured line, so the functionals' agreement on their size shows little, and it's their changes between members that test them. The runs have a frozen core, and on our test molecules r²SCAN's 2p shifts of Al, Si, P and S were on average 6 to 7% larger than all-electron PySCF's, by up to 0.6 eV, and some metals' were off by as large a share or more. A small shift whose initial- and final-state parts nearly cancel can be off by a larger one. A member with unlike atoms of an element gives the sort that its note names. Unless the quantity names an element, that atom can be of another element from one member to the next, as the one that binds comes first. Outside metals each face has its own zero, its vacuum level, so a change of binding energy between faces includes that of their potentials, and spectra wouldn't show it as it stands. Members can differ in their site and coverage, and their own records have the known errors."], "members": [{"member": "bare Al(111)", "note": "2p3/2 of surface Al bonded to 6 Al, and to Cl of the species; its sort is unchecked against measurements", "r²SCAN": 0.37, "RPBE": 0.39, "PBEsol": 0.38}, {"member": "bare Co(0001)", "note": "2p3/2 of surface Co bonded to 9 Co, and to Al of the species; its own record has a doubt; its sort is unchecked against measurements", "r²SCAN": -0.03, "RPBE": -0.07, "PBEsol": -0.1}, {"member": "bare Cu(111)", "note": "2p3/2 of surface Cu bonded to 9 Cu, and to Cl of the species; its sort is unchecked against measurements", "r²SCAN": -0.25, "RPBE": -0.26, "PBEsol": -0.25}, {"member": "bare Ge(100), with buckled dimers (p(2×2))", "note": "3d5/2 of surface Ge bonded to 3 Ge, and to Cl of the species; its sort is unchecked against measurements", "r²SCAN": 0.53, "HSE06": 0.56, "PBEsol": 0.47}, {"member": "bare Ir(111)", "note": "4f7/2 of surface Ir bonded to 9 Ir, and to Cl of the species; its sort is unchecked against measurements", "r²SCAN": -0.38, "RPBE": -0.38, "PBEsol": -0.36}, {"member": "bare Pt(111)", "note": "4f7/2 of surface Pt bonded to 9 Pt, and to Al of the species; its own record has a doubt; its sort is unchecked against measurements", "r²SCAN": 0.1, "RPBE": 0.05, "PBEsol": 0.02}, {"member": "bare Rh(111)", "note": "3d5/2 of surface Rh bonded to 9 Rh, and to Cl of the species; its sort is unchecked against measurements", "r²SCAN": -0.32, "RPBE": -0.33, "PBEsol": -0.32}, {"member": "bare Ta(110)", "note": "4f7/2 of surface Ta bonded to 10 Ta, and to Cl and Al of the species; its own record has a doubt; its sort is unchecked against measurements", "r²SCAN": 0.51, "RPBE": 0.49, "PBEsol": 0.5}, {"member": "bare TiN(100)", "note": "2p3/2 of surface Ti bonded to 5 N, and to Cl of the species; its sort is unchecked against measurements", "r²SCAN": 0.17, "RPBE": 0.14, "PBEsol": 0.13}, {"member": "bare W(110)", "note": "4f7/2 of surface W bonded to 10 W, and to Cl of the species; its sort is unchecked against measurements", "r²SCAN": -0.16, "RPBE": -0.15, "PBEsol": -0.14}], "agreement": {"margin": 0.1, "all methods": {"on_each_member's_sign": {"agree": 8, "disagree": 0, "too_close_to_tell": 2}, "on_each_pair's_order": {"agree": 37, "disagree": 0, "too_close_to_tell": 8}}, "PBEsol against r²SCAN": {"on_each_member's_sign": {"agree": 8, "disagree": 0, "too_close_to_tell": 2}, "on_each_pair's_order": {"agree": 38, "disagree": 0, "too_close_to_tell": 7}, "mean_difference": -0.021, "mean_absolute_difference_as_percent_of_the_mean_size": 11.0, "mean_absolute_difference_in_changes_between_members_as_percent_of_their_mean_size": 11.0}, "RPBE against r²SCAN": {"on_each_member's_sign": {"agree": 7, "disagree": 0, "too_close_to_tell": 2}, "on_each_pair's_order": {"agree": 30, "disagree": 0, "too_close_to_tell": 6}, "mean_difference": -0.0144, "mean_absolute_difference_as_percent_of_the_mean_size": 8.3, "mean_absolute_difference_in_changes_between_members_as_percent_of_their_mean_size": 7.4}}}]}